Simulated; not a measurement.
{"formula": "YAsSe4", "space_group": "P-1", "property": "band gap", "method": {"name": "HSE06, without phonons or spin–orbit coupling, but for the values that name the coupling", "program": "dft", "known_error": "In our tests on 150 semiconductors to which it gave 1 to 4 eV, HSE06 missed the measured gap by 0.3 eV on average, and was up to about 1 eV too narrow in ionic ones."}, "notes": ["HSE06's band edges were sought on its k-mesh, at points where the ground state's bands lie at or near their edges, and where its own levels pointed to a narrower gap. So a place that symmetry doesn't fix is usually taken from those bands, and is only rough.", "Coordinates of k are in the reciprocal axes of the conventional cell."], "values": {"band_gap_eV": 1.33, "gap_type": "indirect", "valence_top_at": "zone-boundary point k = (0.5, 0, 0)", "conduction_bottom_at": "near k = (0.05, 0.02, 0.22)", "least_direct_gap_eV": 1.39, "least_direct_gap_at": "Γ", "band_gap_with_spin_orbit_eV": 1.32}, "structure": {"cell": {"a": 6.843, "b": 6.978, "c": 7.058, "alpha": 83.64, "beta": 88.18, "gamma": 80.56}, "sites": [["Y", "2i", 0.2062, 0.1982, 0.0683], ["As", "2i", 0.3092, 0.7707, 0.7927], ["Se", "2i", 0.0672, 0.0501, 0.7336], ["Se", "2i", 0.1104, 0.5332, 0.7601], ["Se", "2i", 0.412, 0.2591, 0.3959], ["Se", "2i", 0.4028, 0.772, 0.1101]], "relaxed_in": "r²SCAN+rVV10", "starting_structure": "a calculated one from the Alexandria database"}, "ground_state": {"method": "r²SCAN+rVV10", "program": "dft", "energy_above_hull_meV_per_atom": 97, "band_gap_eV": 0.8, "magnetic_order": "none"}, "notes_on_the_results": {"notes": ["The gap with spin–orbit coupling is HSE06's, less the 0.01 eV that the coupling takes from the gap in r²SCAN on this structure."]}, "run_times": {"this_property": ["HSE06 single point with band energies (12 atoms, 48 k-points, bands at 3 k-points): 32 s on 32 vCPUs (AMD EPYC).", "r²SCAN single point (12 atoms, 36 k-points): 15 s on 4 vCPUs (AMD EPYC).", "r²SCAN single point (12 atoms, 140 k-points): 15 s on 16 vCPUs (AMD EPYC).", "r²SCAN single point with band energies, 3 runs (12 atoms, 90 k-points): from 13 s (bands at 44 k-points) to 21 s (bands at 216 k-points) on 16 vCPUs (AMD EPYC), summing to 47 s.", "r²SCAN+SOC single point with band energies (12 atoms, 48 k-points, with a search for the band edges over many further k-points): 26 s on 16 vCPUs (AMD EPYC).", "Together these used 42 vCPU-minutes.", "Of these, the runs added for a study of the band edges with spin–orbit coupling (methods run: r²SCAN, r²SCAN+SOC) used 24 vCPU-minutes.", "A calculation may also rest on runs that weren't added for it."]}}